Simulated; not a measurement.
{"property": "capture of carriers at a defect's level", "host": "germanium", "formula": "Ge", "space_group": "Fd-3m", "defect": "S on a site of Ge next to Si on a site of Ge", "symbol": "S_Ge–Si_Ge", "level": "(+2/+1)", "series": ["Capture at the levels of S_Ge–Si_Ge in germanium", "Capture at the (+2/+1) level of S_Ge in germanium, alone and with a neighbouring defect", "Capture at the (+2/+1) level of Si_Ge in germanium, alone and with a neighbouring defect"], "method": "Every value is calculated by DFT, and not measured, in our plane-wave PAW DFT code. Each is under its method's name: the screened hybrid HSE06; DD-r²SCAN, which is r²SCAN with a share of 1/ε∞ = 0.065 of unscreened exact exchange; the middle-range hybrid HISS; or plain r²SCAN, whose gap is too narrow. The cell has 216 sites, on the measured lattice (at 298 K, doi:10.1107/S0021889875010965), with a shifted 2×2×2 k-mesh and smooth cutoffs centred on 360 eV (HSE06 and HISS) and 390 eV (DD-r²SCAN and r²SCAN). The defect's runs and the band edges take large frozen cores for Ge. Each charge's start came from a search of many sites, shapes and spins in r²SCAN and HSE06, on an earlier build. HSE06 relaxed those starts. To find two states that a downhill path joins, one charge's structure is then given the other charge and relaxed. Each method relaxed both states at those spins, and followed each along the line through the minima, with closed shells kept unpolarised. Lower electronic states were searched for at both minima's structures, and not at the other points. The points take a looser SCF tolerance than the default, which moved a test's energy by under 0.2 meV. Where the carrier leaves its orbital on the defect, the difference of the two curves is extended as a straight line. Levels have Kumagai and Oba's correction (Phys. Rev. B 89, 195205), and count from that method's own band edges. Cross-sections follow Alkauskas, Yan and Van de Walle (Phys. Rev. B 90, 075202), on each method's anharmonic curves. All take HSE06's electron–phonon coupling with the bands within 26 meV of the edge, uncorrected for the cell's charge, and a point charge's Sommerfeld factor at HSE06's harmonic mean mass. That analysis is by our own code. There is no spin–orbit coupling, dispersion term, vibrational entropy or narrowing of the gap by vibrations.", "lab_check": {"result": "This kind missed most of the marks that were set before it was compared with measurements. Only its levels passed. The figures are HSE06's, mostly for Si, Ge and GaN, and no gate oxide or silicon nitride was checked.", "levels": "Passed in HSE06 and DD-r²SCAN, and missed in the other two. 55 of 57 were found, and missed by 0.13 eV on average (10% of the gap), and by up to 0.67. DD-r²SCAN's missed by 0.13, HISS's by 0.18 and r²SCAN's by 0.28. Differences within a host missed by 0.14 eV, which is 90% of their mean size, though those over 0.2 eV had the right sign in 93% of pairs. The only three in oxides (Ga₂O₃ and ZnO) were all about 0.4 eV too shallow (34 to 71% of their depth). HSE06's gaps of GaN and AlN are 8% too narrow, and the other hybrids' 5 to 16% too wide. Oxides' gaps may be further off.", "relaxation_energies": "Missed. 20 were too large by 0.17 eV on average (53% of the measured mean), as an offset and not a factor, and the other hybrids' were larger still. In GaN about 0.07 eV of that comes from how the measured ones are defined. Changes within a host were good to 28%, and those over 0.1 eV had the right sign in 96% of pairs. Ten phonon energies were 37% too low, largely as they leave out the ions beyond the cell.", "light": "Missed. All 16 energies were too low, by 0.45 eV on average (17%; DD-r²SCAN's missed by 12% and HISS's by 11%) and by up to 1.3 in ZnO, though changes over 0.2 eV within a host all had the right sign. Ten widths in GaN were within 11% on average, but their order was unreliable.", "cross_sections": "Missed badly. 30 of 44 got a value. The 16 that release under three times their relaxation energy were off by a median factor of 10, and by up to 10⁵. The other 14 were off by a median factor of about 6,000, and by up to 10¹⁰ or more, nearly all too low, as were all 7 at attractive centres.", "barriers": "Missed. The cross-sections' own had a value for only 11, which missed by 0.02 eV on average, or as much as their size. Of the 16 classical barriers on the curves, 8 were under 0.1 eV, and the rest were 0.12 to 2.3 eV. So a high barrier or a small cross-section here doesn't show that the real capture is slow."}, "known_error": "A random sample, of 69 levels of 25 defects, was repeated in HSE06 in a cell about twice as large, at one k-point. In gaps over 2 eV the levels moved by 0.3% of the gap on average, the relaxation energies by 1.5% of their mean and the barriers by 5% of theirs. In narrower gaps those were 1.3%, 7% and 27%, the last mostly in a few cases. Cross-sections typically moved under twofold, but at worst by over 10⁵ (in Ge). By the later, fuller set of those repeats, about one in nine distances between the minima, and one in seven Huang–Rhys factors, moved by 10% or more. Searching 26 crossings in all coordinates changed their barriers by about 20% of their mean, and lowered 5 by over 0.1 eV. In a small cell, VASP's HSE06 repeated 172 sums of the two relaxation energies to 0.3% of their mean in the wider gaps, and to 0.5% in the narrower. In one more it ended in another electronic state, and was 55% higher. A barrier that rests on an extended curve is rough. Searching 61 defects again, with three times the random moves, found a lower state at 7 of their 183 stable charges (4%).", "definitions": "Q is the mass-weighted distance along the straight line from the higher charge's minimum (x = 0) to the lower's (x = 1). A charge's relaxation energy is its energy at the other's structure above its own minimum. Its phonon energy is from the cell's curvature along Q about that minimum, and its Huang–Rhys factor counts the phonons in its relaxation. A barrier on the curves is the least classical energy at which the two states meet, with the carrier at its band's edge. Tunnelling or a crossing off the line can make a real activation energy far lower, and a repulsive centre's field adds to it. Marcus's is (released − λ)²/4λ, for the mean relaxation energy λ, where the two are within twofold. A capture is inverted if it releases more than the final charge's relaxation energy. Light's energies are vertical ones, between the level and that band's edge. They're given where they lie in the gap and both charges keep the carrier on the defect, and don't show that it glows. A width is at half height, for a Gaussian. It takes one vibration along the line for all those in the cell, and so is narrower than they would give wherever soft and stiff ones both take part. A cross-section is for direct capture by many phonons alone, into one final structure, and is the coefficient over √(3kT/m), with the density-of-states mass. It leaves out capture through excited or hydrogen-like states, other vibrations, Auger capture and light, so a real one can be far larger. The carrier is taken to be in its band, though many oxides trap holes by themselves. A host's atom between the sites, with an empty site beside it, has sometimes just swung aside by about 1 Å, with its bonds whole. A small v is a vacancy.", "notes_with_values_in_HSE06_unless_they_name_another_method": ["Some of these results are doubtful; see the notes after them."], "band_gap_eV": {"HSE06": 0.79, "DD-r²SCAN": 0.7, "HISS": 1.06, "r²SCAN": 0.45}, "level_above_valence_band_eV": {"HSE06": 0.23, "DD-r²SCAN": 0.13, "HISS": 0.34, "r²SCAN": 0.0}, "distance_between_the_minima_u½Å": {"HSE06": 3.15, "DD-r²SCAN": 3.15, "HISS": 3.52, "r²SCAN": 0.71}, "longest_move_of_an_atom_Å": {"HSE06": 0.28, "DD-r²SCAN": 0.28, "HISS": 0.34, "r²SCAN": 0.02}, "states": [{"charge": 2, "net_spin_μB": 0, "structure_in_HSE06": "One S lies on a 4-fold site of Ge, with 1 Si at 2.35 Å and 3 Ge at 2.56 Å. One Si lies on a 4-fold site of Ge, with 1 S at 2.35 Å and 3 Ge at 2.42 Å. Those two atoms are 2.35 Å apart.", "relaxation_energy_eV": {"HSE06": 0.24, "DD-r²SCAN": 0.22, "HISS": 0.32, "r²SCAN": 0.02}, "phonon_energy_meV": {"HSE06": 16, "DD-r²SCAN": 16, "HISS": 17, "r²SCAN": 19}, "Huang_Rhys_factor": {"HSE06": 15.0, "DD-r²SCAN": 14.0, "HISS": 19.0, "r²SCAN": 1.2}}, {"charge": 1, "net_spin_μB": 1, "structure_in_HSE06": "One S lies 0.31 Å from a 4-fold site of Ge, with 1 Si at 2.28 Å and 3 Ge at 2.46 to 2.92 Å. One Si lies on a 4-fold site of Ge, with 1 S at 2.28 Å and 3 Ge at 2.39 to 2.43 Å. Those two atoms are 2.28 Å apart.", "relaxation_energy_eV": {"HSE06": 0.04, "DD-r²SCAN": 0.05, "HISS": 0.15, "r²SCAN": 0.02}, "phonon_energy_meV": {"HSE06": 12, "DD-r²SCAN": 12, "HISS": 15, "r²SCAN": 19}, "Huang_Rhys_factor": {"HSE06": 3.7, "DD-r²SCAN": 4.1, "HISS": 10.0, "r²SCAN": 1.1}}], "electron_capture": {"reaction": "S_Ge–Si_Ge(+2) + e⁻ → S_Ge–Si_Ge(+1)", "centre": "attractive", "energy_released_eV": {"HSE06": 0.56, "DD-r²SCAN": 0.57, "HISS": 0.72, "r²SCAN": 0.44}, "barrier_rests_on_an_extended_curve_in": "r²SCAN", "barrier_on_the_curves_eV": {"HSE06": "not found, as the level stops moving", "DD-r²SCAN": "not found, as the level stops moving", "HISS": "not found, as the level stops moving", "r²SCAN": "over 2.5"}, "Marcus's_barrier_eV": {"r²SCAN": 1.98}, "emitted_light_eV": {"HSE06": 0.51, "DD-r²SCAN": 0.52, "HISS": 0.57, "r²SCAN": 0.42}, "its_width_at_0_K_eV": {"r²SCAN": 0.05}, "absorbed_light_that_frees_the_carrier_eV": {"HISS": 1.04}, "no_cross_section": "The curves give none."}, "hole_capture": {"reaction": "S_Ge–Si_Ge(+1) + h⁺ → S_Ge–Si_Ge(+2)", "centre": "repulsive", "energy_released_eV": {"HSE06": 0.23, "DD-r²SCAN": 0.13, "HISS": 0.34, "r²SCAN": 0.0}, "barrier_on_the_curves_eV": {"HSE06": 0.0, "DD-r²SCAN": 0.01, "HISS": 0.0, "r²SCAN": 0.0}, "Marcus's_barrier_eV": {"r²SCAN": 0.0}, "absorbed_light_that_frees_the_carrier_eV": {"HSE06": 0.28, "DD-r²SCAN": 0.18, "HISS": 0.49}, "direct_multiphonon_cross_section_at_300_K_cm²": {"HSE06": 1.3e-15, "DD-r²SCAN": 6.4e-16, "HISS": 2.3e-15}, "its_range_among_the_hybrids_in_decades": 0.6, "in_HSE06": {"coupling_eV_per_u½Å": 0.0088, "coupling_taken_at": "S_Ge–Si_Ge(+2)", "Sommerfeld_factor_at_300_K": 0.24, "coefficient_at_300_K_cm³_per_s": 2.4e-08, "cross_section_cm²": {"150 K": 1.5e-15, "450 K": 1e-15}, "its_activation_energy_near_300_K_eV": -0.01}}, "agreement_between_methods": {"the_level_lies": {"in the gap's lower half": "HSE06, DD-r²SCAN, HISS and r²SCAN"}, "the_electron's_capture_is": {"inverted": "HSE06, DD-r²SCAN, HISS and r²SCAN"}, "the_hole's_capture_is": {"not inverted": "HSE06, DD-r²SCAN and r²SCAN", "inverted": "HISS"}, "range_of_λ_among_the_hybrids_as_percent_of_its_mean": 57}, "atoms_in_HSE06": {"orbital_that_takes_the_carrier": "By Löwdin's projections at x = 0.5 and one k-point, which can make like atoms differ, it has 29% on Ge6 (mostly p), 9% on S1 (mostly s), 7% on Ge4 (mostly p) and 6% on Ge5 (mostly p), and 19% on the half of the atoms that is furthest from the defect.", "bonds_and_near_distances_that_change_most_Å_from_+2_to_+1": ["Ge6–S1 2.559 → 2.917", "Ge5–S1 2.559 → 2.456", "Ge4–S1 2.559 → 2.456", "S1–Si1 2.352 → 2.279", "Ge7–Ge6 2.466 → 2.423", "Ge7–Ge8 2.473 → 2.440"], "columns": "atom | place at x = 0, in Å from the defect's middle | move to x = 1, in Å | moments at x = 0 and 1, in μB", "nearest_atoms": ["S1 | 0.68 -0.68 0.68 | 0.16 0.16 -0.16 | 0.00 0.10", "Si1 | -0.68 0.68 -0.68 | 0.07 0.05 -0.05 | 0.00 0.02", "Ge1 | 0.73 2.07 -2.07 | 0.01 0.05 -0.05 | 0.00 0.01", "Ge2 | -2.07 2.07 0.73 | 0.03 -0.02 -0.01 | 0.00 0.00", "Ge3 | -2.07 -0.73 -2.07 | 0.03 0.01 0.02 | 0.00 0.00", "Ge4 | 2.18 0.75 2.18 | 0.01 0.02 -0.07 | 0.00 0.02", "Ge5 | 2.18 -2.18 -0.75 | 0.01 0.07 -0.02 | 0.00 0.02", "Ge6 | -0.75 -2.18 2.18 | -0.02 -0.06 0.06 | 0.00 0.39", "Ge7 | 0.77 -3.55 3.55 | -0.06 -0.04 0.04 | 0.00 0.05", "Ge8 | -0.70 -4.96 4.96 | 0.00 -0.04 0.04 | 0.00 0.03"]}, "curves_in_HSE06": {"columns": "x | Q in u½Å | the cell's energy in eV above its own minimum, of S_Ge–Si_Ge(+2) | of S_Ge–Si_Ge(+1). Brackets mark a point that the curve leaves out, as one charge's electrons are changing their state there or before it, and a dash one that wasn't obtained.", "points": ["-1.91 | -6.01 | 2.695 | 2.667", "-1.57 | -4.94 | 1.483 | 1.481", "-1.18 | -3.71 | 0.678 | 0.701", "-0.71 | -2.25 | 0.201 | 0.247", "0.00 | 0.00 | 0.000 | 0.045", "0.25 | 0.79 | 0.018 | 0.035", "0.50 | 1.57 | 0.067 | 0.026", "0.75 | 2.36 | 0.141 | 0.009", "1.00 | 3.15 | 0.238 | 0.000", "2.05 | 6.44 | (0.831) | 0.234", "2.67 | 8.39 | (1.296) | 0.596", "3.57 | 11.23 | (2.138) | 1.377", "4.60 | 14.48 | – | 2.576"]}, "host_crystal": {"primitive_cell_Å": ["0.0000 2.8289 -2.8289", "-2.8285 -2.8288 0.0000", "0.0000 2.8289 2.8289"], "supercell_matrix": [[3, 6, 3], [3, 0, 3], [3, 0, -3]], "nearest_image_Å": 17, "means_over_directions_in_HSE06": {"optical_permittivity": 15.36, "static_permittivity": 15.4}, "masses_of_one_band_and_valley_in_HSE06": {"electron": {"density_of_states": 0.21, "harmonic_mean": 0.12}, "hole": {"density_of_states": 0.39, "harmonic_mean": 0.077}}}, "notes_on_the_results": {"notes_with_values_in_HSE06_unless_they_name_another_method": ["In the search for starts this pair at +2 lay above its separated parts at every Fermi level, so there it isn't bound, and would last only while they can't move.", "In HSE06, DD-r²SCAN and HISS the level stops moving along the line before it reaches the conduction band. An excited state, which an extended curve may follow, or other motions could still take it there, so this doesn't show that electrons are captured slowly.", "In HSE06, DD-r²SCAN and HISS the carrier moves to other atoms on the way to the conduction band, and the curves follow it. Its first orbital might still reach the band.", "In r²SCAN an atom ended over 0.25 Å from its start, so the values are for another structure than HSE06's.", "In r²SCAN part of the carrier's orbital lies far from the defect's middle, so its values may depend on the cell's size."]}, "run_times": ["HSE06 relaxation and search for lower electronic states in our DFT code, 3 runs (216 atoms): 33 to 44 s each on one H100.", "HSE06 in our DFT code: both charges' relaxations, the points of both curves, and the searches for lower electronic states (216 atoms): 398 s on one H100.", "HSE06 relaxation of the perfect supercell, and band edges in the primitive cell, in our DFT code (216 atoms): 15 s on one H100.", "HSE06 electron–phonon couplings with the band edges in our DFT code (216 atoms): 260 s on one H100.", "DD-r²SCAN in our DFT code: both charges' relaxations, the points of both curves, and the searches for lower electronic states (216 atoms): 542 s on one H100.", "DD-r²SCAN relaxation of the perfect supercell, and band edges in the primitive cell, in our DFT code (216 atoms): 21 s on one H200.", "HISS in our DFT code: both charges' relaxations, the points of both curves, and the searches for lower electronic states (216 atoms): 422 s on one H100.", "HISS relaxation of the perfect supercell, and band edges in the primitive cell, in our DFT code (216 atoms): 36 s on one H200.", "r²SCAN in our DFT code: both charges' relaxations, the points of both curves, and the searches for lower electronic states (216 atoms): 4,043 s on 32 vCPUs (AMD EPYC 9755).", "r²SCAN relaxation of the perfect supercell, and band edges in the primitive cell, in our DFT code (216 atoms): 46 s on 32 vCPUs (AMD EPYC)."]}